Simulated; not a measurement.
{"formula": "YbAl2S4", "space_group": "Cccm", "property": "band gap", "method": {"name": "HSE06, without phonons or spin–orbit coupling, but for the values that name the coupling", "program": "dft", "known_error": "In our tests on two compounds of divalent ytterbium, HSE06's gap without spin–orbit coupling was 0.3 and 0.85 eV narrower than the measured one."}, "notes": ["HSE06's band edges were sought on its k-mesh, at points where the ground state's bands lie at or near their edges, and where its own levels pointed to a narrower gap. So a place that symmetry doesn't fix is usually taken from those bands, and is only rough.", "The change that spin–orbit coupling makes to the gap is from HSE06 made self-consistent with it.", "HSE06 puts ytterbium's filled 4f levels too high, so a gap that starts from them is too narrow, and far too narrow with the coupling.", "Coordinates of k are in the reciprocal axes of the conventional cell.", "The remaining notes are on the crystal's structure and ground state.", "r²SCAN binds trivalent Yb too weakly, by about 0.6 eV for each Yb atom beyond its usual error, and divalent YbCl₂ by 0.4, in our tests against measurement.", "r²SCAN puts ytterbium's filled 4f states too high, so the real gap may be much wider than r²SCAN's."], "structure": {"cell": {"a": 5.947, "b": 10.077, "c": 10.096}, "sites": [["Yb", "4a", 0, 0, 0.25], ["Al", "8l", 0.0013, 0.2633, 0], ["S", "8k", 0.25, 0.25, 0.1689], ["S", "8l", 0.2298, 0.918, 0]], "relaxed_in": "r²SCAN", "starting_structure": "a guess, made by putting other elements into another crystal's structure, and relaxing or resizing it with learned potentials"}, "values": {"band_gap_eV": 3.26, "gap_type": "indirect, but nearly direct", "valence_top_at": "near k = (0.2, 1, 0)", "conduction_bottom_at": "near k = (0, 0, 0.33)", "least_direct_gap_eV": 3.27, "least_direct_gap_at": "near k = (0, 0, 0.33)", "band_gap_with_spin_orbit_eV": 2.65, "least_direct_gap_with_spin_orbit_eV": 2.67}, "ground_state": {"method": "r²SCAN", "program": "dft", "energy_above_hull_meV_per_atom": 1, "band_gap_eV": 1.06, "band_gap_with_spin_orbit_eV": 0.57, "magnetic_order": "none"}, "run_times": {"this_property": ["HSE06 single point with band energies, 2 runs (14 atoms): 71 s (18 k-points, bands at 3 k-points) and 4.0 min (75 k-points, bands at 8 k-points) on 16 vCPUs (Intel Xeon).", "HSE06+SOC single point with band energies (14 atoms, 18 k-points, bands at 3 k-points): 6.4 min on 16 vCPUs (Intel Xeon).", "Together these used 3.1 vCPU-hours."]}}